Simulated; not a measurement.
{"formula": "MgTaVO6", "space_group": "P4_2nm", "property": "dielectric response", "method": {"name": "r²SCAN perturbation theory, at 0 K", "program": "dft", "known_error": "In our tests against measurements, in r²SCAN, electronic permittivities over 5, in transition metals' compounds, were typically 16% too high (12 crystals)."}, "notes": ["In our tests on crystals that have gaps under 1.5 eV and no Pb or Bi, the electronic permittivity was up to 40% off.", "The indices and the reflectance, at normal incidence, hold well below the gap and above the vibrations, and the polarisability is by Clausius and Mossotti's relation. A single permittivity is a mean over directions, and the single index and the reflectance follow from the mean electronic permittivity. The principal indices are listed lowest first, and the birefringence is their spread.", "Tensors have x along a and y in the plane of a and b, and a Born tensor is that of the atom at its site's listed position, with a row for each direction of the field. An element's sites are numbered in the structure's order.", "The listed frequencies are harmonic, at Γ and transverse, with each degenerate set given once, and a negative one is imaginary. Stability away from Γ wasn't calculated.", "The values leave out spin–orbit coupling.", "The remaining notes are on the crystal's structure and ground state.", "The gap in r²SCAN is typically 20 to 30% too narrow, by our tests."], "caution": "Some of these results are doubtful; see the notes after them.", "values": {"static_permittivity": null, "electronic_permittivity": 6.87, "ionic_permittivity": null, "refractive_index": 2.62, "principal_refractive_indices": [2.608, 2.608, 2.649], "birefringence": 0.041, "reflectance_below_the_gap": 0.201, "electronic_polarisability_Å3_per_formula_unit": 15.1, "static_permittivity_tensor": null, "electronic_permittivity_tensor": [[6.8, 0, 0], [0, 6.8, 0], [0, 0, 7.02]], "born_charges_e": [{"site": "Mg", "mean": 2.4, "tensor": [[2.33, -0.33, 0], [-0.33, 2.33, 0], [0, 0, 2.55]]}, {"site": "Ta", "mean": 8.05, "tensor": [[7.78, -1.07, 0], [-1.07, 7.78, 0], [0, 0, 8.58]]}, {"site": "V", "mean": 8.01, "tensor": [[7.78, -0.89, 0], [-0.89, 7.78, 0], [0, 0, 8.47]]}, {"site": "O1", "mean": -2.78, "tensor": [[-1.85, -0.5, 0.31], [-0.5, -1.85, 0.31], [0.29, 0.29, -4.64]]}, {"site": "O2", "mean": -3.27, "tensor": [[-3.5, -2.02, -1.39], [-2.02, -3.5, -1.39], [-1.03, -1.03, -2.81]]}, {"site": "O3", "mean": -3.18, "tensor": [[-3.59, -2.17, 1.23], [-2.17, -3.59, 1.23], [0.98, 0.98, -2.34]]}], "infrared_active_frequencies_cm-1": [-179, 36, 154, 187, 205, 244, 292, 308, 320, 357, 410, 414, 428, 456, 467, 489, 509, 560, 572, 605, 708, 842], "permittivity_that_each_adds": null, "other_optical_frequencies_cm-1": [129, 135, 196, 227, 286, 328, 381, 435, 439, 458, 484, 592, 694, 746, 869], "highest_polar_longitudinal_frequency_cm-1": 860}, "structure": {"cell": {"a": 4.637, "c": 8.896}, "sites": [["Mg", "2a", 0, 0, 0], ["Ta", "2a", 0, 0, 0.3328], ["V", "2a", 0, 0, 0.6686], ["O", "4c", 0.1866, 0.1866, 0.513], ["O", "4c", 0.1978, 0.1978, 0.8217], ["O", "4c", 0.2109, 0.2109, 0.1792]], "relaxed_in": "r²SCAN", "starting_structure": "a calculated one from the Alexandria database"}, "ground_state": {"method": "r²SCAN", "program": "dft", "energy_above_hull_meV_per_atom": 96, "magnetic_order": "none"}, "notes_on_the_results": {"notes": ["The least direct gap is only 1.35 eV in r²SCAN, whose gaps are usually too narrow, so the electronic permittivity and the figures that grow with it may be too large. In our tests r²SCAN's ε∞ was 7% above measurement in GaAs, but 29% in Cu₂O, whose band edge has d states.", "The static permittivity is too unsure to count as a result. A vibration at Γ is imaginary, at 179i cm⁻¹, so in r²SCAN the crystal would distort, unless zero-point motion or heat holds it. The ions' response holds only at a minimum. Moving the atoms along the vibration at 179i cm⁻¹ would lower the space group to Cm or Pc, or further, depending on how its components are combined. From the electrons and the real vibrations alone, the static permittivity would be 1741 in the plane of a and b and 93.7 along c, with a mean of 1192. That leaves out a polar vibration that came out imaginary or at zero, so a real crystal's value may be far higher for a field along that vibration's dipole.", "The lowest optical vibration's kinetic energy is 40% V, 38% Ta and 19% O, and the highest one's 96% O."]}, "run_times": {"this_property": ["r²SCAN DFPT Γ-point phonons, permittivity and Born charges with their ground state (18 atoms, 128 k-points, further k-points of its own for the field's response): 2.3 min on 16 vCPUs (Intel Xeon)."]}}